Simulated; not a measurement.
{"formula": "LiCuGa2Se4", "space_group": "I-42m", "property": "spin–orbit splittings at the band edges", "method": {"name": "r²SCAN with spin–orbit coupling", "program": "dft", "known_error": "In our tests on 11 semiconductors with no atom heavier than tellurium, r²SCAN's split-off energies were typically 5% under the measured ones (in Carrier and Wei, arXiv:cond-mat/0403409), while its gaps are usually too narrow, and its spin splittings have had only one test against measurement (Sakano et al., arXiv:1205.3005)."}, "notes": ["The bands, and so the gap, were made self-consistent with spin–orbit coupling, with no atom moved.", "The remaining notes are on the crystal's structure and ground state.", "r²SCAN puts Cu's and Ag's filled d levels too high, so such a compound's gap is typically 0.6 to 1.1 eV too narrow, and can close."], "caution": "Some of these results are doubtful; see the notes after them.", "values": {"r²SCAN_gap_without_the_coupling_eV": 0.89, "r²SCAN_gap_with_the_coupling_eV": 0.83, "valence_top_at": "Γ", "conduction_bottom_at": "Γ", "valence_split_off_energy_eV": 0.15, "valence_spin_splitting_meV": 0, "valence_spin_splitting_coefficient_α_eV_Å": 0.1, "conduction_spin_splitting_meV": 0, "conduction_spin_splitting_coefficient_α_eV_Å": 0.16}, "structure": {"cell": {"a": 5.542, "c": 11.623}, "sites": [["Li", "2a", 0, 0, 0], ["Cu", "2b", 0, 0, 0.5], ["Ga", "4d", 0, 0.5, 0.25], ["Se", "8i", 0.2447, 0.2447, 0.3744]], "relaxed_in": "r²SCAN", "starting_structure": "a calculated one from the Alexandria database"}, "ground_state": {"method": "r²SCAN", "program": "dft", "energy_above_hull_meV_per_atom": 20, "magnetic_order": "none"}, "notes_on_the_results": {"notes": ["r²SCAN's gap with the coupling, 0.83 eV, is well under HSE06's with spin–orbit coupling, 1.53, which can make the spin splittings many times too large.", "Without the coupling, the valence edge at Γ has three levels within 263 meV. With it, the second pair of levels there lies 77 meV lower than the first, and the third 332 meV lower. That fits one threefold level which the crystal field has split, with a split-off energy of 146 meV, though the levels' orbitals weren't examined.", "Without the coupling, the conduction edge isn't a threefold level that lies clear of the other bands, so it gets no split-off energy.", "Spins at the valence edge: the band's two branches lie within 1 meV of each other. Near Γ they part by 2αk, with a linear coefficient α of 0.10 eV Å across [0 0 1] and next to nothing along it. The two branches carry next to no spin.", "Spins at the conduction edge: the band's two branches lie within 1 meV of each other. Near Γ they part by 2αk, with a linear coefficient α of 0.16 eV Å across [0 0 1] and next to nothing along it. The spins turn the opposite way to k as k goes round the point, in Dresselhaus's pattern. Their component along any one axis makes up at most 50% of their squared length, with each direction of k weighted by its splitting squared. Rashba's pattern makes up 0% of the spins' squared length, with the same weights."]}, "run_times": {"this_property": ["r²SCAN+SOC single point with band energies (8 atoms, 75 k-points, with a search for the band edges over many further k-points): 28 s on 16 vCPUs (Intel Xeon)."]}}